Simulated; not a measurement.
{"formula": "Zr2PdGa8", "space_group": "P4/mmm", "property": "optical response and colour of a metal", "method": {"name": "r²SCAN", "program": "dft", "known_error": "In our tests on 21 metals, its reflectance near 633 nm missed the measured one by 4 percentage points in the median, but by 19 to 28 in copper, TiN and AuAl₂, and in an earlier test by 38 in VN."}, "notes": ["The spectrum is that of independent particles, without local fields or spin–orbit coupling. The free electrons' damping isn't calculated, but taken as 0.1 eV. The transitions between bands are smeared by 0.1 eV, and their lifetimes, which would smooth peaks and dips, are left out.", "A reflectance is a flat surface's at normal incidence, and the colour is that of its mirror reflection in daylight. They and ε are means over polarisations. The film is free-standing and has that mean ε, and the sunlight is AM1.5G. The sphere is far smaller than the wavelength, and a value for a range is a mean over photon energy. The dip is the lowest clear local minimum from 390 to 750 nm, and its place is only rough.", "The lowest plasmon is taken as the first energy at which ε₁ rises through zero with an ε₂ under 2, or under 5 if that zero is sharp. The strongest peak of energy loss can lie far higher. Over 8 eV ε₁ often grazes zero, so the plasmon can be many eV wide, and another zero could have counted. Its energy hasn't been tested against measurement."], "values": {"unscreened_plasma_energy_of_free_electrons_eV": 4.97, "least_unscreened_plasma_energy_over_polarisations_eV": 3.39, "polarisation_of_plasmon_and_onset": "across c", "lowest_plasmon_eV": 14.9, "interband_onset_eV": null, "reflectance_percent": {"450 nm": 56, "550 nm": 56, "633 nm": 57, "650 nm": 58}, "permittivity_at_633_nm": {"ε1": -2.6, "ε2": 21}, "dip_in_reflectance": {"wavelength_nm": 530, "reflectance_percent": 56}, "interband_ε2": {"0.5 eV": 113, "0.75 eV": 60, "1 eV": 40, "1.25 eV": 32, "1.5 eV": 27, "2 eV": 21, "3 eV": 21, "5 eV": 11}, "plasmonic_quality_−ε1/ε2_at_633_nm": 0.13, "colour_CIELAB": {"L*": 80, "a*": 1, "b*": 0, "C*": 1}, "sunlight_absorbed_by_an_opaque_piece_percent": 34, "daylight_through_a_10_nm_film_percent": 20, "width_of_hyperbolic_range_eV": 0.0, "absorption_of_a_small_sphere_in_water_um2_per_um3": {"400 to 700 nm": 13, "700 to 1350 nm": 3.9}, "mean_interband_ε2_from_800_to_2500_nm": 48}, "structure": {"cell": {"a": 4.203, "c": 10.69}, "sites": [["Zr", "2g", 0, 0, 0.3173], ["Pd", "1a", 0, 0, 0], ["Ga", "2e", 0, 0.5, 0.5], ["Ga", "2h", 0.5, 0.5, 0.3105], ["Ga", "4i", 0, 0.5, 0.1321]], "relaxed_in": "r²SCAN", "starting_structure": "a calculated one from the Alexandria database"}, "ground_state": {"method": "r²SCAN", "program": "dft", "energy_above_hull_meV_per_atom": 47, "magnetic_order": "none"}, "notes_on_the_results": {"notes": ["The free electrons' plasma energy is 4.97 eV (5.6 across c and 3.4 along c). The plasmon is given for light polarised across c, where the crystal conducts best. With the transitions between bands, the lowest plasmon lies at 14.90 eV, where that polarisation's ε₁ rises through zero and ε₂, with the free electrons' part, is 0.35.", "For light polarised across c, the ε₂ of the transitions between bands is already over 1 at 0.3 eV, the lowest energy that is looked at, so no onset is given. A clear window, in which it stays under 1 just above the plasmon, is looked for only where the plasmon lies under 5 eV.", "At 633 nm, depending on the polarisation, it reflects 55% across c and 60% along c, a contrast of 5 points.", "The absorption of a small sphere of it in water has no strong, clear peak between 0.5 and 5 eV, but rises to 51 μm² per μm³ by 5 eV. The sphere's plasmon needs ε₁ near −3.5 and a small ε₂.", "From 0.66 eV to 1.53 eV, ε₁ is negative for one polarisation and positive for another, and that is the widest of several such stretches. But to count as hyperbolic it has to be larger in size than ε₂ in both, and no such range is 0.05 eV wide. Within that stretch it comes nearest at 0.80 eV, where ε is −79 + 58i across c and 8.5 + 60i along c."]}, "run_times": {"this_property": ["r²SCAN single point with independent-particle optics (11 atoms, 300 k-points, 75-point k-mesh for the optics, 146 bands, k·p interpolation between the k-points): 71 s on 4 vCPUs (AMD EPYC)."]}}